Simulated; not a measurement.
{"material": "amorphous Hf₀.₉P₀.₁O₂.₀₅ on 4H-SiC", "family": "amorphous insulators on GaN and silicon carbide", "design": {"channel": "4H-SiC", "host": "Hf", "guest": "P", "share": 0.1, "nitrogen": 0}, "what": "one periodic stack of amorphous Hf₀.₉P₀.₁O₂.₀₅ and 4H-SiC(0001), with two interfaces", "formula": "Hf32C120H24O86P4Si120", "method": "Quenched from the melt with the learned potential PET-MAD, and partly relaxed in r²SCAN with the channel's inner planes held. The barriers use this stack's line-up, HSE06 edges for the channel, and dielectric-dependent PBE0 edges for the vibrating glass. The channel is two mirrored halves, whose backs are capped with hydrogen and face each other across a gap.", "check_against_measurements": {"summary": "Barriers for holes were compared with 18 photoemission values from three groups, mostly of simple oxides on GaN. A change of insulator within one group's values was 0.63 eV off, against 1.03 eV for predicting no change, but among the metal oxides alone it was hardly better than predicting no change. Barriers for electrons failed the same check (1.6 eV off, no better than no change), and oxynitrides, the interface's own dipole and the other properties are unchecked.", "properties": {"barrier for holes": {"bar": "missed, with an error in a change of 0.63 eV, where 0.5 was allowed and predicting no change gives 1.03", "least_change_taken_as_resolved": "0.65 eV"}}, "failed": {"barrier for electrons": "an error in a change of 1.63 eV, against a bar of 0.50 and 1.60 for predicting no change"}}, "known_limit": "Against 12 measured cases on GaN and SiC, ten of this method's conduction edges were within about 0.8 eV, as often high as low. MgO's was about 3 eV too low, and that of an oxide of Al and Ti 1.5 eV too high. So a change in the barrier for electrons between insulators was no better than predicting none.", "caveats": ["By our own rule, a cell is partly crystallised if its cations' strongest Bragg peak is over half a perfect crystal's. Glassy ones have 0.15 to 0.4 of it, and some lie between.", "The hybrid's gaps of these glasses can miss those of real films by about 2 eV either way. Silica's is 9.9 eV against a measured 8.9 (Afanas'ev and Stesmans, 2000), and MgO's barriers on GaN are 2.3 eV for holes and 0.1 for electrons, against a measured 1.2 and 2.8 (Supardan and colleagues, 2019)."], "against_photoemission": "This very pair wasn't compared. In the check's HfO₂ on 4H-SiC, the insulator's conduction edge over the channel's valence edge is 0.23 eV above one group's measured value, and the barrier for holes is 0.57 eV above one group's measured value. This design may miss by another amount.", "quench_ps": 13.8, "partly_crystallised": false, "strongest_bragg_peak_of_the_cations": 0.25, "barriers_ev": {"electrons": 1.038, "holes": 2.222}, "r2scan_gap_at_one_k_point_ev": 2.863, "largest_force_left_ev_angstrom": 0.085, "structure_from_learned_potential": {"lattice_angstrom": [[9.228, 5.328, 0.0], [-9.228, 5.328, 0.0], [0.0, 0.0, 46.249]], "sites_fractional": [["Si", 0.0008, 0.5035, 0.5931], ["Si", 0.1699, 0.8351, 0.5922], ["Si", 0.0022, 0.0054, 0.5925], ["Si", 0.1672, 0.3391, 0.5935], ["Si", 0.3388, 0.6719, 0.594], ["Si", 0.3356, 0.1698, 0.5946], ["Si", 0.4968, 0.5014, 0.5918], ["Si", 0.6696, 0.8356, 0.5915], ["Si", 0.5018, 0.0038, 0.5922], ["Si", 0.664, 0.3361, 0.5933], ["Si", 0.8363, 0.6694, 0.5907], ["Si", 0.8321, 0.1763, 0.5934], ["C", 0.1702, 0.6685, 0.5797], ["C", 0.3346, 0.0036, 0.5795], ["C", 0.1696, 0.1717, 0.5802], ["C", 0.3334, 0.5043, 0.5789], ["C", 0.5025, 0.8364, 0.5789], ["C", 0.4989, 0.3358, 0.5794], ["C", 0.6672, 0.6675, 0.5786], ["C", 0.8347, 0.0061, 0.58], ["C", 0.6649, 0.171, 0.5787], ["C", 0.8328, 0.501, 0.5789], ["C", 0.0024, 0.8371, 0.5785], ["C", 0.0014, 0.3373, 0.5791], ["Si", 0.1675, 0.6666, 0.5386], ["Si", 0.3336, 0.001, 0.5384], ["Si", 0.1675, 0.1677, 0.5388], ["Si", 0.3329, 0.5008, 0.5383], ["Si", 0.5001, 0.8336, 0.5382], ["Si", 0.4995, 0.3333, 0.5384], ["Si", 0.6664, 0.6665, 0.5378], ["Si", 0.8336, 0.0015, 0.5385], ["Si", 0.6663, 0.1676, 0.5382], ["Si", 0.833, 0.4995, 0.5381], ["Si", 0.0006, 0.8341, 0.5379], ["Si", 0.0003, 0.334, 0.5385], ["C", 0.1667, 0.5, 0.5246], ["C", 0.3333, 0.8333, 0.5246], ["C", 0.1667, 1.0, 0.5246], ["C", 0.3333, 0.3333, 0.5246], ["C", 0.5, 0.6667, 0.5246], ["C", 0.5, 0.1667, 0.5246], ["C", 0.6667, 0.5, 0.5246], ["C", 0.8333, 0.8333, 0.5246], ["C", 0.6667, 1.0, 0.5246], ["C", 0.8333, 0.3333, 0.5246], ["C", 0.0, 0.6667, 0.5246], ["C", 0.0, 0.1667, 0.5246], ["Si", 0.1667, 0.5, 0.4837], ["Si", 0.3333, 0.8333, 0.4837], ["Si", 0.1667, 1.0, 0.4837], ["Si", 0.3333, 0.3333, 0.4837], ["Si", 0.5, 0.6667, 0.4837], ["Si", 0.5, 0.1667, 0.4837], ["Si", 0.6667, 0.5, 0.4837], ["Si", 0.8333, 0.8333, 0.4837], ["Si", 0.6667, 1.0, 0.4837], ["Si", 0.8333, 0.3333, 0.4837], ["Si", 0.0, 0.6667, 0.4837], ["Si", 0.0, 0.1667, 0.4837], ["C", 0.1667, 0.6667, 0.47], ["C", 0.3333, 0.0, 0.47], ["C", 0.1667, 0.1667, 0.47], ["C", 0.3333, 0.5, 0.47], ["C", 0.5, 0.8333, 0.47], ["C", 0.5, 0.3333, 0.47], ["C", 0.6667, 0.6667, 0.47], ["C", 0.8333, 0.0, 0.47], ["C", 0.6667, 0.1667, 0.47], ["C", 0.8333, 0.5, 0.47], ["C", 0.0, 0.8333, 0.47], ["C", 0.0, 0.3333, 0.47], ["Si", 0.1667, 0.6667, 0.4292], ["Si", 0.3333, 0.0, 0.4292], ["Si", 0.1667, 0.1667, 0.4292], ["Si", 0.3333, 0.5, 0.4292], ["Si", 0.5, 0.8333, 0.4292], ["Si", 0.5, 0.3333, 0.4292], ["Si", 0.6667, 0.6667, 0.4292], ["Si", 0.8333, 0.0, 0.4292], ["Si", 0.6667, 0.1667, 0.4292], ["Si", 0.8333, 0.5, 0.4292], ["Si", 0.0, 0.8333, 0.4292], ["Si", 0.0, 0.3333, 0.4292], ["C", 1.0, 0.5, 0.4157], ["C", 0.1667, 0.8333, 0.4157], ["C", 0.0, 0.0, 0.4157], ["C", 0.1667, 0.3333, 0.4157], ["C", 0.3333, 0.6667, 0.4157], ["C", 0.3333, 0.1667, 0.4157], ["C", 0.5, 0.5, 0.4157], ["C", 0.6667, 0.8333, 0.4157], ["C", 0.5, 1.0, 0.4157], ["C", 0.6667, 0.3333, 0.4157], ["C", 0.8333, 0.6667, 0.4157], ["C", 0.8333, 0.1667, 0.4157], ["Si", 1.0, 0.5, 0.3748], ["Si", 0.1667, 0.8333, 0.3748], ["Si", 0.0, 0.0, 0.3748], ["Si", 0.1667, 0.3333, 0.3748], ["Si", 0.3333, 0.6667, 0.3748], ["Si", 0.3333, 0.1667, 0.3748], ["Si", 0.5, 0.5, 0.3748], ["Si", 0.6667, 0.8333, 0.3748], ["Si", 0.5, 1.0, 0.3748], ["Si", 0.6667, 0.3333, 0.3748], ["Si", 0.8333, 0.6667, 0.3748], ["Si", 0.8333, 0.1667, 0.3748], ["C", 0.1667, 0.6667, 0.3611], ["C", 0.3333, 0.0, 0.3611], ["C", 0.1667, 0.1667, 0.3611], ["C", 0.3333, 0.5, 0.3611], ["C", 0.5, 0.8333, 0.3611], ["C", 0.5, 0.3333, 0.3611], ["C", 0.6667, 0.6667, 0.3611], ["C", 0.8333, 0.0, 0.3611], ["C", 0.6667, 0.1667, 0.3611], ["C", 0.8333, 0.5, 0.3611], ["C", 0.0, 0.8333, 0.3611], ["C", 0.0, 0.3333, 0.3611], ["H", 0.1667, 0.6667, 0.338], ["H", 0.3333, 0.0, 0.338], ["H", 0.1667, 0.1667, 0.338], ["H", 0.3333, 0.5, 0.338], ["H", 0.5, 0.8333, 0.338], ["H", 0.5, 0.3333, 0.338], ["H", 0.6667, 0.6667, 0.338], ["H", 0.8333, 0.0, 0.338], ["H", 0.6667, 0.1667, 0.338], ["H", 0.8333, 0.5, 0.338], ["H", 0.0, 0.8333, 0.338], ["H", 0.0, 0.3333, 0.338], ["Si", 0.9984, 0.5017, 0.0009], ["Si", 0.1637, 0.8299, 0.9967], ["Si", 0.9935, 0.0036, 0.9995], ["Si", 0.1713, 0.3408, 0.9991], ["Si", 0.3352, 0.6743, 0.9983], ["Si", 0.3325, 0.1656, 0.9999], ["Si", 0.5017, 0.5007, 0.9995], ["Si", 0.6621, 0.8314, 0.0022], ["Si", 0.4961, 0.0011, 0.9999], ["Si", 0.6658, 0.3335, 0.0007], ["Si", 0.8292, 0.666, 0.9999], ["Si", 0.8308, 0.1667, 0.0028], ["C", 0.1666, 0.6686, 0.0131], ["C", 0.3282, 0.9968, 0.013], ["C", 0.1645, 0.1694, 0.0119], ["C", 0.335, 0.5052, 0.0122], ["C", 0.4976, 0.8363, 0.0143], ["C", 0.4977, 0.3325, 0.014], ["C", 0.6649, 0.6664, 0.0145], ["C", 0.8309, 0.0003, 0.0148], ["C", 0.6643, 0.1663, 0.0139], ["C", 0.8323, 0.501, 0.0143], ["C", 0.9994, 0.837, 0.011], ["C", 0.0013, 0.3343, 0.0132], ["Si", 0.1673, 0.6679, 0.0539], ["Si", 0.332, 0.9986, 0.054], ["Si", 0.1663, 0.1673, 0.0539], ["Si", 0.3337, 0.5012, 0.0538], ["Si", 0.4988, 0.8336, 0.0546], ["Si", 0.4997, 0.3333, 0.0544], ["Si", 0.6662, 0.6659, 0.0547], ["Si", 0.8332, 0.9997, 0.0552], ["Si", 0.6657, 0.1663, 0.0547], ["Si", 0.833, 0.5004, 0.0546], ["Si", 0.0004, 0.8342, 0.0535], ["Si", 0.001, 0.3339, 0.0545], ["C", 0.1667, 0.5, 0.0679], ["C", 0.3333, 0.8333, 0.0679], ["C", 0.1667, 1.0, 0.0679], ["C", 0.3333, 0.3333, 0.0679], ["C", 0.5, 0.6667, 0.0679], ["C", 0.5, 0.1667, 0.0679], ["C", 0.6667, 0.5, 0.0679], ["C", 0.8333, 0.8333, 0.0679], ["C", 0.6667, 1.0, 0.0679], ["C", 0.8333, 0.3333, 0.0679], ["C", 0.0, 0.6667, 0.0679], ["C", 0.0, 0.1667, 0.0679], ["Si", 0.1667, 0.5, 0.1089], ["Si", 0.3333, 0.8333, 0.1089], ["Si", 0.1667, 1.0, 0.1089], ["Si", 0.3333, 0.3333, 0.1089], ["Si", 0.5, 0.6667, 0.1089], ["Si", 0.5, 0.1667, 0.1089], ["Si", 0.6667, 0.5, 0.1089], ["Si", 0.8333, 0.8333, 0.1089], ["Si", 0.6667, 1.0, 0.1089], ["Si", 0.8333, 0.3333, 0.1089], ["Si", 0.0, 0.6667, 0.1089], ["Si", 0.0, 0.1667, 0.1089], ["C", 0.1667, 0.6667, 0.1225], ["C", 0.3333, 0.0, 0.1225], ["C", 0.1667, 0.1667, 0.1225], ["C", 0.3333, 0.5, 0.1225], ["C", 0.5, 0.8333, 0.1225], ["C", 0.5, 0.3333, 0.1225], ["C", 0.6667, 0.6667, 0.1225], ["C", 0.8333, 0.0, 0.1225], ["C", 0.6667, 0.1667, 0.1225], ["C", 0.8333, 0.5, 0.1225], ["C", 0.0, 0.8333, 0.1225], ["C", 0.0, 0.3333, 0.1225], ["Si", 0.1667, 0.6667, 0.1633], ["Si", 0.3333, 0.0, 0.1633], ["Si", 0.1667, 0.1667, 0.1633], ["Si", 0.3333, 0.5, 0.1633], ["Si", 0.5, 0.8333, 0.1633], ["Si", 0.5, 0.3333, 0.1633], ["Si", 0.6667, 0.6667, 0.1633], ["Si", 0.8333, 0.0, 0.1633], ["Si", 0.6667, 0.1667, 0.1633], ["Si", 0.8333, 0.5, 0.1633], ["Si", 0.0, 0.8333, 0.1633], ["Si", 0.0, 0.3333, 0.1633], ["C", 1.0, 0.5, 0.1768], ["C", 0.1667, 0.8333, 0.1768], ["C", 0.0, 0.0, 0.1768], ["C", 0.1667, 0.3333, 0.1768], ["C", 0.3333, 0.6667, 0.1768], ["C", 0.3333, 0.1667, 0.1768], ["C", 0.5, 0.5, 0.1768], ["C", 0.6667, 0.8333, 0.1768], ["C", 0.5, 1.0, 0.1768], ["C", 0.6667, 0.3333, 0.1768], ["C", 0.8333, 0.6667, 0.1768], ["C", 0.8333, 0.1667, 0.1768], ["Si", 1.0, 0.5, 0.2178], ["Si", 0.1667, 0.8333, 0.2178], ["Si", 0.0, 0.0, 0.2178], ["Si", 0.1667, 0.3333, 0.2178], ["Si", 0.3333, 0.6667, 0.2178], ["Si", 0.3333, 0.1667, 0.2178], ["Si", 0.5, 0.5, 0.2178], ["Si", 0.6667, 0.8333, 0.2178], ["Si", 0.5, 1.0, 0.2178], ["Si", 0.6667, 0.3333, 0.2178], ["Si", 0.8333, 0.6667, 0.2178], ["Si", 0.8333, 0.1667, 0.2178], ["C", 0.1667, 0.6667, 0.2314], ["C", 0.3333, 0.0, 0.2314], ["C", 0.1667, 0.1667, 0.2314], ["C", 0.3333, 0.5, 0.2314], ["C", 0.5, 0.8333, 0.2314], ["C", 0.5, 0.3333, 0.2314], ["C", 0.6667, 0.6667, 0.2314], ["C", 0.8333, 0.0, 0.2314], ["C", 0.6667, 0.1667, 0.2314], ["C", 0.8333, 0.5, 0.2314], ["C", 0.0, 0.8333, 0.2314], ["C", 0.0, 0.3333, 0.2314], ["H", 0.1667, 0.6667, 0.2545], ["H", 0.3333, 0.0, 0.2545], ["H", 0.1667, 0.1667, 0.2545], ["H", 0.3333, 0.5, 0.2545], ["H", 0.5, 0.8333, 0.2545], ["H", 0.5, 0.3333, 0.2545], ["H", 0.6667, 0.6667, 0.2545], ["H", 0.8333, 0.0, 0.2545], ["H", 0.6667, 0.1667, 0.2545], ["H", 0.8333, 0.5, 0.2545], ["H", 0.0, 0.8333, 0.2545], ["H", 0.0, 0.3333, 0.2545], ["O", 0.7413, 0.0157, 0.6741], ["Hf", 0.3823, 0.7142, 0.7152], ["O", 0.2115, 0.0187, 0.9098], ["O", 0.0838, 0.6855, 0.8855], ["O", 0.6486, 0.234, 0.6819], ["O", 0.9402, 0.4817, 0.7351], ["O", 0.1103, 0.3416, 0.7618], ["O", 0.6587, 0.3397, 0.6292], ["O", 0.5565, 0.9187, 0.7466], ["O", 0.1565, 0.8094, 0.9607], ["O", 0.451, 0.0539, 0.8047], ["O", 0.0728, 0.9314, 0.8516], ["O", 0.1056, 0.0105, 0.7441], ["Hf", 0.1651, 0.6959, 0.8413], ["O", 0.4728, 0.1574, 0.8602], ["Hf", 0.8878, 0.298, 0.7575], ["O", 0.341, 0.8843, 0.8511], ["O", 0.6675, 0.2369, 0.7566], ["Hf", 0.4828, 0.2258, 0.7761], ["O", 0.1778, 0.3589, 0.6286], ["O", 0.254, 0.347, 0.9069], ["P", 0.1591, 0.3606, 0.9296], ["O", 0.17, 0.5061, 0.8439], ["O", 0.3512, 0.1753, 0.63], ["Hf", 0.5448, 0.8774, 0.654], ["Hf", 0.2923, 0.0484, 0.8329], ["Hf", 0.6691, 0.648, 0.6532], ["O", 0.3286, 0.1532, 0.9652], ["O", 0.8406, 0.6793, 0.6268], ["O", 0.6325, 0.8824, 0.861], ["O", 0.7394, 0.7118, 0.791], ["Hf", 0.7802, 0.3659, 0.8265], ["Hf", 0.1732, 0.321, 0.8583], ["O", 0.3996, 0.0432, 0.7505], ["Hf", 0.2257, 0.9381, 0.7231], ["O", 0.24, 0.5703, 0.6886], ["O", 0.5056, 0.9962, 0.6276], ["P", 0.8655, 0.136, 0.6914], ["O", 0.1362, 0.4842, 0.9205], ["Hf", 0.3112, 0.4933, 0.6582], ["O", 0.9328, 0.3929, 0.7968], ["Hf", 0.405, 0.875, 0.7798], ["O", 0.8313, 0.1602, 0.9664], ["Hf", 0.3916, 0.0823, 0.9319], ["O", 0.0096, 0.1509, 0.8731], ["O", 0.7536, 0.8276, 0.7361], ["O", 0.4995, 0.7078, 0.9098], ["Hf", 0.5267, 0.8476, 0.939], ["O", 0.8705, 0.5414, 0.9196], ["Hf", 0.7221, 0.8936, 0.7738], ["O", 0.1198, 0.9346, 0.6867], ["Hf", 0.0916, 0.1471, 0.7785], ["O", 0.948, 0.2844, 0.6776], ["O", 0.4466, 0.3318, 0.746], ["Hf", 0.192, 0.4718, 0.7975], ["O", 0.9867, 0.5041, 0.628], ["O", 0.9403, 0.5992, 0.8358], ["O", 0.7141, 0.4187, 0.8639], ["O", 0.7938, 0.1587, 0.719], ["Hf", 0.0231, 0.8547, 0.6498], ["O", 0.772, 0.992, 0.924], ["O", 0.2662, 0.7772, 0.7396], ["O", 0.1924, 0.3587, 0.9621], ["Hf", 0.5229, 0.4818, 0.7171], ["Hf", 0.8653, 0.6195, 0.8796], ["O", 0.4921, 0.5061, 0.6278], ["Hf", 0.8359, 0.3602, 0.6545], ["O", 0.5097, 0.2815, 0.9166], ["O", 0.6582, 0.8351, 0.9676], ["O", 0.007, 0.0005, 0.6279], ["O", 0.297, 0.2323, 0.8557], ["O", 0.9023, 0.5419, 0.6849], ["Hf", 0.5771, 0.5609, 0.8146], ["O", 0.6679, 0.8223, 0.6274], ["O", 0.9456, 0.9672, 0.7986], ["P", 0.8851, 0.0853, 0.9454], ["O", 0.8234, 0.2021, 0.6274], ["Hf", 0.0742, 0.6318, 0.933], ["O", 0.9912, 0.7341, 0.7247], ["O", 0.4892, 0.0014, 0.964], ["O", 0.3937, 0.1104, 0.6992], ["O", 0.3915, 0.5057, 0.7976], ["P", 0.8897, 0.569, 0.717], ["Hf", 0.6351, 0.7209, 0.88], ["O", 0.8167, 0.653, 0.9652], ["O", 0.8699, 0.1065, 0.7699], ["O", 0.7376, 0.536, 0.7267], ["O", 0.3496, 0.6988, 0.9629], ["O", 0.967, 0.0209, 0.9626], ["Hf", 0.9263, 0.8914, 0.7146], ["O", 0.1206, 0.2702, 0.8162], ["Hf", 0.0405, 0.9962, 0.889], ["O", 0.463, 0.9038, 0.692], ["O", 0.4557, 0.6026, 0.7351], ["O", 0.4916, 0.5262, 0.8559], ["O", 0.3623, 0.6821, 0.63], ["O", 0.6459, 0.5465, 0.9004], ["Hf", 0.477, 0.2588, 0.6651], ["O", 0.5199, 0.6819, 0.6758], ["O", 0.002, 0.5009, 0.9662], ["O", 0.1448, 0.8443, 0.8103], ["Hf", 0.504, 0.3482, 0.8765], ["O", 0.6135, 0.3896, 0.8072], ["O", 0.2791, 0.1562, 0.7957], ["Hf", 0.5702, 0.0971, 0.7184], ["O", 0.8395, 0.7886, 0.6771], ["O", 0.3641, 0.3656, 0.6837], ["Hf", 0.9357, 0.7981, 0.817], ["O", 0.5151, 0.498, 0.9646], ["O", 0.6654, 0.3304, 0.9658], ["Hf", 0.5533, 0.013, 0.8642], ["O", 0.7244, 0.1809, 0.843], ["O", 0.5538, 0.8434, 0.7989], ["O", 0.8617, 0.8069, 0.8952], ["O", 0.9727, 0.0905, 0.7012], ["O", 0.0074, 0.2103, 0.9266], ["O", 0.4997, 0.9876, 0.9081], ["O", 0.2509, 0.6827, 0.7997], ["Hf", 0.6678, 0.4864, 0.9415], ["O", 0.1655, 0.8312, 0.6273], ["O", 0.7648, 0.6945, 0.8457], ["O", 0.6207, 0.4749, 0.6763]]}, "structure_after_r2scan": {"lattice_angstrom": [[9.228, 5.328, 0.0], [-9.228, 5.328, 0.0], [0.0, 0.0, 46.249]], "sites_fractional": [["Si", 0.0001, 0.4997, 0.593], ["Si", 0.17, 0.8321, 0.5918], ["Si", 0.0027, 0.0026, 0.5925], ["Si", 0.1671, 0.3355, 0.5932], ["Si", 0.3381, 0.6681, 0.5939], ["Si", 0.336, 0.1666, 0.5942], ["Si", 0.4973, 0.4983, 0.5917], ["Si", 0.6699, 0.8323, 0.5917], ["Si", 0.5018, 0.0007, 0.5922], ["Si", 0.6647, 0.3326, 0.593], ["Si", 0.8359, 0.6664, 0.5905], ["Si", 0.8325, 0.1713, 0.593], ["C", 0.1697, 0.6654, 0.5798], ["C", 0.3349, 0.0007, 0.5793], ["C", 0.1697, 0.1688, 0.5801], ["C", 0.3337, 0.5013, 0.579], ["C", 0.5027, 0.8337, 0.5791], ["C", 0.4997, 0.3332, 0.5794], ["C", 0.6671, 0.6649, 0.5786], ["C", 0.8349, 0.0024, 0.5799], ["C", 0.6653, 0.1677, 0.5786], ["C", 0.8329, 0.4985, 0.5789], ["C", 0.0024, 0.8345, 0.5785], ["C", 0.0013, 0.3342, 0.579], ["Si", 0.1674, 0.6659, 0.5385], ["Si", 0.3337, 0.0005, 0.5384], ["Si", 0.1675, 0.1672, 0.5387], ["Si", 0.333, 0.5004, 0.5382], ["Si", 0.5001, 0.8331, 0.5382], ["Si", 0.4997, 0.3329, 0.5383], ["Si", 0.6664, 0.666, 0.5378], ["Si", 0.8336, 0.0008, 0.5385], ["Si", 0.6662, 0.167, 0.5382], ["Si", 0.8329, 0.4991, 0.5381], ["Si", 0.0006, 0.8337, 0.5379], ["Si", 0.0003, 0.3335, 0.5384], ["C", 0.1667, 0.5, 0.5246], ["C", 0.3333, 0.8333, 0.5246], ["C", 0.1667, 1.0, 0.5246], ["C", 0.3333, 0.3333, 0.5246], ["C", 0.5, 0.6667, 0.5246], ["C", 0.5, 0.1667, 0.5246], ["C", 0.6667, 0.5, 0.5246], ["C", 0.8333, 0.8333, 0.5246], ["C", 0.6667, 1.0, 0.5246], ["C", 0.8333, 0.3333, 0.5246], ["C", 0.0, 0.6667, 0.5246], ["C", 0.0, 0.1667, 0.5246], ["Si", 0.1667, 0.5, 0.4837], ["Si", 0.3333, 0.8333, 0.4837], ["Si", 0.1667, 1.0, 0.4837], ["Si", 0.3333, 0.3333, 0.4837], ["Si", 0.5, 0.6667, 0.4837], ["Si", 0.5, 0.1667, 0.4837], ["Si", 0.6667, 0.5, 0.4837], ["Si", 0.8333, 0.8333, 0.4837], ["Si", 0.6667, 1.0, 0.4837], ["Si", 0.8333, 0.3333, 0.4837], ["Si", 0.0, 0.6667, 0.4837], ["Si", 0.0, 0.1667, 0.4837], ["C", 0.1667, 0.6667, 0.47], ["C", 0.3333, 0.0, 0.47], ["C", 0.1667, 0.1667, 0.47], ["C", 0.3333, 0.5, 0.47], ["C", 0.5, 0.8333, 0.47], ["C", 0.5, 0.3333, 0.47], ["C", 0.6667, 0.6667, 0.47], ["C", 0.8333, 0.0, 0.47], ["C", 0.6667, 0.1667, 0.47], ["C", 0.8333, 0.5, 0.47], ["C", 0.0, 0.8333, 0.47], ["C", 0.0, 0.3333, 0.47], ["Si", 0.1667, 0.6667, 0.4292], ["Si", 0.3333, 0.0, 0.4292], ["Si", 0.1667, 0.1667, 0.4292], ["Si", 0.3333, 0.5, 0.4292], ["Si", 0.5, 0.8333, 0.4292], ["Si", 0.5, 0.3333, 0.4292], ["Si", 0.6667, 0.6667, 0.4292], ["Si", 0.8333, 0.0, 0.4292], ["Si", 0.6667, 0.1667, 0.4292], ["Si", 0.8333, 0.5, 0.4292], ["Si", 0.0, 0.8333, 0.4292], ["Si", 0.0, 0.3333, 0.4292], ["C", 1.0, 0.5, 0.4157], ["C", 0.1667, 0.8333, 0.4157], ["C", 0.0, 0.0, 0.4157], ["C", 0.1667, 0.3333, 0.4157], ["C", 0.3333, 0.6667, 0.4157], ["C", 0.3333, 0.1667, 0.4157], ["C", 0.5, 0.5, 0.4157], ["C", 0.6667, 0.8333, 0.4157], ["C", 0.5, 1.0, 0.4157], ["C", 0.6667, 0.3333, 0.4157], ["C", 0.8333, 0.6667, 0.4157], ["C", 0.8333, 0.1667, 0.4157], ["Si", 1.0, 0.5, 0.3748], ["Si", 0.1667, 0.8333, 0.3748], ["Si", 0.0, 0.0, 0.3748], ["Si", 0.1667, 0.3333, 0.3748], ["Si", 0.3333, 0.6667, 0.3748], ["Si", 0.3333, 0.1667, 0.3748], ["Si", 0.5, 0.5, 0.3748], ["Si", 0.6667, 0.8333, 0.3748], ["Si", 0.5, 1.0, 0.3748], ["Si", 0.6667, 0.3333, 0.3748], ["Si", 0.8333, 0.6667, 0.3748], ["Si", 0.8333, 0.1667, 0.3748], ["C", 0.1667, 0.6667, 0.3611], ["C", 0.3333, 0.0, 0.3611], ["C", 0.1667, 0.1667, 0.3611], ["C", 0.3333, 0.5, 0.3611], ["C", 0.5, 0.8333, 0.3611], ["C", 0.5, 0.3333, 0.3611], ["C", 0.6667, 0.6667, 0.3611], ["C", 0.8333, 0.0, 0.3611], ["C", 0.6667, 0.1667, 0.3611], ["C", 0.8333, 0.5, 0.3611], ["C", 0.0, 0.8333, 0.3611], ["C", 0.0, 0.3333, 0.3611], ["H", 0.1667, 0.6667, 0.338], ["H", 0.3333, 0.0, 0.338], ["H", 0.1667, 0.1667, 0.338], ["H", 0.3333, 0.5, 0.338], ["H", 0.5, 0.8333, 0.338], ["H", 0.5, 0.3333, 0.338], ["H", 0.6667, 0.6667, 0.338], ["H", 0.8333, 0.0, 0.338], ["H", 0.6667, 0.1667, 0.338], ["H", 0.8333, 0.5, 0.338], ["H", 0.0, 0.8333, 0.338], ["H", 0.0, 0.3333, 0.338], ["Si", 0.9981, 0.4996, 0.0009], ["Si", 0.1646, 0.8287, 0.9969], ["Si", 0.9941, 0.0036, 0.9992], ["Si", 0.1706, 0.3383, 0.9992], ["Si", 0.3353, 0.6711, 0.9987], ["Si", 0.3317, 0.163, 0.9998], ["Si", 0.5011, 0.4982, 0.9995], ["Si", 0.6634, 0.8302, 0.0023], ["Si", 0.4964, 0.9982, 0.0001], ["Si", 0.6652, 0.3309, 0.001], ["Si", 0.8283, 0.6634, 0.9995], ["Si", 0.8292, 0.1642, 0.0027], ["C", 0.1663, 0.6666, 0.0131], ["C", 0.3287, 0.9954, 0.0131], ["C", 0.1648, 0.168, 0.0119], ["C", 0.3345, 0.5025, 0.0123], ["C", 0.4983, 0.834, 0.0144], ["C", 0.4971, 0.3302, 0.0139], ["C", 0.665, 0.6646, 0.0144], ["C", 0.8314, 0.9992, 0.0148], ["C", 0.6638, 0.1643, 0.0141], ["C", 0.8322, 0.4993, 0.0142], ["C", 0.9989, 0.8355, 0.0104], ["C", 0.0004, 0.332, 0.0129], ["Si", 0.1672, 0.6675, 0.054], ["Si", 0.3321, 0.9983, 0.054], ["Si", 0.1662, 0.167, 0.0539], ["Si", 0.3337, 0.5007, 0.0539], ["Si", 0.499, 0.8332, 0.0547], ["Si", 0.4995, 0.3328, 0.0543], ["Si", 0.6661, 0.6656, 0.0546], ["Si", 0.8332, 0.9996, 0.0551], ["Si", 0.6655, 0.1659, 0.0548], ["Si", 0.8329, 0.5001, 0.0545], ["Si", 0.0001, 0.834, 0.0533], ["Si", 0.0007, 0.3334, 0.0544], ["C", 0.1667, 0.5, 0.0679], ["C", 0.3333, 0.8333, 0.0679], ["C", 0.1667, 1.0, 0.0679], ["C", 0.3333, 0.3333, 0.0679], ["C", 0.5, 0.6667, 0.0679], ["C", 0.5, 0.1667, 0.0679], ["C", 0.6667, 0.5, 0.0679], ["C", 0.8333, 0.8333, 0.0679], ["C", 0.6667, 1.0, 0.0679], ["C", 0.8333, 0.3333, 0.0679], ["C", 0.0, 0.6667, 0.0679], ["C", 0.0, 0.1667, 0.0679], ["Si", 0.1667, 0.5, 0.1089], ["Si", 0.3333, 0.8333, 0.1089], ["Si", 0.1667, 1.0, 0.1089], ["Si", 0.3333, 0.3333, 0.1089], ["Si", 0.5, 0.6667, 0.1089], ["Si", 0.5, 0.1667, 0.1089], ["Si", 0.6667, 0.5, 0.1089], ["Si", 0.8333, 0.8333, 0.1089], ["Si", 0.6667, 1.0, 0.1089], ["Si", 0.8333, 0.3333, 0.1089], ["Si", 0.0, 0.6667, 0.1089], ["Si", 0.0, 0.1667, 0.1089], ["C", 0.1667, 0.6667, 0.1225], ["C", 0.3333, 0.0, 0.1225], ["C", 0.1667, 0.1667, 0.1225], ["C", 0.3333, 0.5, 0.1225], ["C", 0.5, 0.8333, 0.1225], ["C", 0.5, 0.3333, 0.1225], ["C", 0.6667, 0.6667, 0.1225], ["C", 0.8333, 0.0, 0.1225], ["C", 0.6667, 0.1667, 0.1225], ["C", 0.8333, 0.5, 0.1225], ["C", 0.0, 0.8333, 0.1225], ["C", 0.0, 0.3333, 0.1225], ["Si", 0.1667, 0.6667, 0.1633], ["Si", 0.3333, 0.0, 0.1633], ["Si", 0.1667, 0.1667, 0.1633], ["Si", 0.3333, 0.5, 0.1633], ["Si", 0.5, 0.8333, 0.1633], ["Si", 0.5, 0.3333, 0.1633], ["Si", 0.6667, 0.6667, 0.1633], ["Si", 0.8333, 0.0, 0.1633], ["Si", 0.6667, 0.1667, 0.1633], ["Si", 0.8333, 0.5, 0.1633], ["Si", 0.0, 0.8333, 0.1633], ["Si", 0.0, 0.3333, 0.1633], ["C", 1.0, 0.5, 0.1768], ["C", 0.1667, 0.8333, 0.1768], ["C", 0.0, 0.0, 0.1768], ["C", 0.1667, 0.3333, 0.1768], ["C", 0.3333, 0.6667, 0.1768], ["C", 0.3333, 0.1667, 0.1768], ["C", 0.5, 0.5, 0.1768], ["C", 0.6667, 0.8333, 0.1768], ["C", 0.5, 1.0, 0.1768], ["C", 0.6667, 0.3333, 0.1768], ["C", 0.8333, 0.6667, 0.1768], ["C", 0.8333, 0.1667, 0.1768], ["Si", 1.0, 0.5, 0.2178], ["Si", 0.1667, 0.8333, 0.2178], ["Si", 0.0, 0.0, 0.2178], ["Si", 0.1667, 0.3333, 0.2178], ["Si", 0.3333, 0.6667, 0.2178], ["Si", 0.3333, 0.1667, 0.2178], ["Si", 0.5, 0.5, 0.2178], ["Si", 0.6667, 0.8333, 0.2178], ["Si", 0.5, 1.0, 0.2178], ["Si", 0.6667, 0.3333, 0.2178], ["Si", 0.8333, 0.6667, 0.2178], ["Si", 0.8333, 0.1667, 0.2178], ["C", 0.1667, 0.6667, 0.2314], ["C", 0.3333, 0.0, 0.2314], ["C", 0.1667, 0.1667, 0.2314], ["C", 0.3333, 0.5, 0.2314], ["C", 0.5, 0.8333, 0.2314], ["C", 0.5, 0.3333, 0.2314], ["C", 0.6667, 0.6667, 0.2314], ["C", 0.8333, 0.0, 0.2314], ["C", 0.6667, 0.1667, 0.2314], ["C", 0.8333, 0.5, 0.2314], ["C", 0.0, 0.8333, 0.2314], ["C", 0.0, 0.3333, 0.2314], ["H", 0.1667, 0.6667, 0.2545], ["H", 0.3333, 0.0, 0.2545], ["H", 0.1667, 0.1667, 0.2545], ["H", 0.3333, 0.5, 0.2545], ["H", 0.5, 0.8333, 0.2545], ["H", 0.5, 0.3333, 0.2545], ["H", 0.6667, 0.6667, 0.2545], ["H", 0.8333, 0.0, 0.2545], ["H", 0.6667, 0.1667, 0.2545], ["H", 0.8333, 0.5, 0.2545], ["H", 0.0, 0.8333, 0.2545], ["H", 0.0, 0.3333, 0.2545], ["O", 0.7354, 0.0011, 0.6747], ["Hf", 0.3907, 0.695, 0.7146], ["O", 0.1943, 0.9851, 0.91], ["O", 0.0753, 0.6643, 0.885], ["O", 0.6504, 0.2184, 0.6814], ["O", 0.9405, 0.4594, 0.7367], ["O", 0.1068, 0.3139, 0.7626], ["O", 0.6608, 0.3323, 0.6292], ["O", 0.5609, 0.8942, 0.7455], ["O", 0.1635, 0.8116, 0.9606], ["O", 0.4405, 0.0146, 0.8042], ["O", 0.057, 0.9051, 0.8507], ["O", 0.1118, 0.9901, 0.7436], ["Hf", 0.1578, 0.6661, 0.8415], ["O", 0.4704, 0.1308, 0.8576], ["Hf", 0.8849, 0.2723, 0.7584], ["O", 0.3312, 0.8554, 0.8521], ["O", 0.6671, 0.2103, 0.7583], ["Hf", 0.4781, 0.193, 0.7767], ["O", 0.1775, 0.3519, 0.6283], ["O", 0.2443, 0.3354, 0.9073], ["P", 0.1564, 0.3598, 0.93], ["O", 0.164, 0.4767, 0.8445], ["O", 0.3521, 0.1705, 0.6296], ["Hf", 0.5381, 0.8652, 0.6531], ["Hf", 0.2815, 0.015, 0.8332], ["Hf", 0.6693, 0.6383, 0.6538], ["O", 0.324, 0.1447, 0.965], ["O", 0.8393, 0.6743, 0.6266], ["O", 0.6075, 0.8412, 0.8592], ["O", 0.7326, 0.6761, 0.7904], ["Hf", 0.7715, 0.3322, 0.8275], ["Hf", 0.1693, 0.2929, 0.8594], ["O", 0.4029, 0.0177, 0.7495], ["Hf", 0.2304, 0.9163, 0.7221], ["O", 0.2424, 0.5524, 0.6889], ["O", 0.5051, 0.992, 0.6277], ["P", 0.8652, 0.1194, 0.6912], ["O", 0.1471, 0.4917, 0.921], ["Hf", 0.3133, 0.4791, 0.6579], ["O", 0.9283, 0.3623, 0.7982], ["Hf", 0.4041, 0.8426, 0.7787], ["O", 0.8206, 0.1513, 0.9664], ["Hf", 0.3739, 0.0545, 0.9334], ["O", 0.0033, 0.1276, 0.8748], ["O", 0.7579, 0.8002, 0.736], ["O", 0.5063, 0.6902, 0.9119], ["Hf", 0.5258, 0.8349, 0.9394], ["O", 0.8668, 0.5301, 0.9203], ["Hf", 0.7227, 0.8636, 0.7732], ["O", 0.1216, 0.913, 0.6865], ["Hf", 0.0875, 0.1192, 0.7788], ["O", 0.9492, 0.2665, 0.6771], ["O", 0.4462, 0.3045, 0.7472], ["Hf", 0.1842, 0.4412, 0.7985], ["O", 0.9848, 0.4953, 0.628], ["O", 0.932, 0.5671, 0.8358], ["O", 0.7125, 0.3845, 0.8655], ["O", 0.7972, 0.1447, 0.7191], ["Hf", 0.0221, 0.8478, 0.649], ["O", 0.7769, 0.989, 0.9232], ["O", 0.2693, 0.7511, 0.7395], ["O", 0.1912, 0.3545, 0.9622], ["Hf", 0.5221, 0.4532, 0.7179], ["Hf", 0.8553, 0.5905, 0.8793], ["O", 0.4935, 0.5009, 0.6278], ["Hf", 0.8376, 0.3465, 0.6542], ["O", 0.4946, 0.25, 0.9164], ["O", 0.6632, 0.8344, 0.9676], ["O", 0.0078, 0.9963, 0.628], ["O", 0.2847, 0.1947, 0.8581], ["O", 0.9033, 0.5187, 0.6861], ["Hf", 0.5686, 0.5291, 0.8142], ["O", 0.6672, 0.816, 0.6276], ["O", 0.9393, 0.9319, 0.7967], ["P", 0.8836, 0.0867, 0.9451], ["O", 0.823, 0.1901, 0.6273], ["Hf", 0.0721, 0.6284, 0.9331], ["O", 0.9909, 0.7112, 0.7252], ["O", 0.4882, 0.9927, 0.9643], ["O", 0.3973, 0.0984, 0.6992], ["O", 0.3822, 0.4711, 0.7974], ["P", 0.8905, 0.5457, 0.7181], ["Hf", 0.6209, 0.6883, 0.8796], ["O", 0.8144, 0.6462, 0.9647], ["O", 0.8681, 0.079, 0.7697], ["O", 0.7369, 0.5094, 0.7275], ["O", 0.3504, 0.6924, 0.9634], ["O", 0.9719, 0.0291, 0.9621], ["Hf", 0.9323, 0.8734, 0.7147], ["O", 0.116, 0.238, 0.817], ["Hf", 0.0263, 0.9659, 0.8886], ["O", 0.4557, 0.8869, 0.6919], ["O", 0.4613, 0.5798, 0.7346], ["O", 0.4782, 0.491, 0.8556], ["O", 0.3614, 0.6749, 0.63], ["O", 0.6361, 0.5155, 0.8994], ["Hf", 0.4801, 0.2454, 0.6642], ["O", 0.5195, 0.6737, 0.6756], ["O", 0.0023, 0.4995, 0.9661], ["O", 0.1347, 0.8096, 0.8115], ["Hf", 0.498, 0.3155, 0.8765], ["O", 0.6052, 0.3568, 0.8081], ["O", 0.2732, 0.1233, 0.7964], ["Hf", 0.5723, 0.0774, 0.7174], ["O", 0.8417, 0.7763, 0.6772], ["O", 0.3672, 0.3507, 0.6835], ["Hf", 0.9256, 0.7632, 0.8167], ["O", 0.5139, 0.4926, 0.9646], ["O", 0.6645, 0.3253, 0.966], ["Hf", 0.5438, 0.9837, 0.865], ["O", 0.719, 0.1474, 0.8435], ["O", 0.5482, 0.8023, 0.7971], ["O", 0.8453, 0.7787, 0.8941], ["O", 0.9691, 0.0692, 0.7008], ["O", 0.997, 0.2226, 0.9273], ["O", 0.4875, 0.9623, 0.9082], ["O", 0.2474, 0.6538, 0.7999], ["Hf", 0.6637, 0.4764, 0.9419], ["O", 0.1659, 0.827, 0.627], ["O", 0.753, 0.6601, 0.8452], ["O", 0.6237, 0.4634, 0.6763]]}, "definitions": "The barrier for holes is the channel's valence edge less the insulator's, and that for electrons is the insulator's conduction edge less the channel's. By our own rule, the glass's valence edge passes over one filled level for every 20 anions, which in oxides usually puts it 0.2 to 0.7 eV under the highest, and with nitrogen can put it further. Its conduction edge passes over up to as many empty levels that are spread over fewer than ten atoms.", "run_times": ["r²SCAN and HSE06 on the channel's crystal (8 atoms): 8 s on 16 vCPUs (Intel Xeon).", "melt, quench and vibrations of the glass with PET-MAD, 6 runs (110 atoms): 2,249 to 2,726 s each on 4 vCPUs (AMD EPYC).", "r²SCAN relaxation of the glass in the DFT code, 6 runs (110 atoms): 255 to 842 s each on 16 vCPUs (AMD EPYC).", "levels of the glass in the DFT code, once with HSE06 and twice with dielectric-dependent PBE0, 6 runs (110 atoms): 584 to 987 s each on 16 vCPUs (AMD EPYC, Intel Xeon).", "melt and quench of the insulator on the channel with PET-MAD, 10 runs (290 atoms): 772 to 2,811 s each on 16 vCPUs (AMD EPYC, Intel Xeon).", "r²SCAN relaxation of the stack in the DFT code, 10 runs (386 atoms): 265 to 628 s each on 16 vCPUs (AMD EPYC, Intel Xeon)."]}